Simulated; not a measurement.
{"conductor": "Ir (fcc)", "boundary": "Σ7 (321)[-111] symmetric tilt boundary", "disorientation_deg": 38.2, "guest": "Mo", "series": ["The resistance that guests add to the Σ7 (321)[-111] symmetric tilt boundary of Ir (fcc)", "The resistance that Mo adds to conductors' grain boundaries"], "method": "Landauer transmission at zero bias between two semi-infinite perfect crystals, from plane-wave PAW DFT in our DFT code, in r²SCAN, PBEsol, LAK (the meta-GGA of Lebeda, Aschebrock and Kümmel) and PBEsol+SOC (with spin–orbit coupling), all on one structure. The junction's potential comes from a slab of 94 atoms, with about 15 Å or more of each crystal, k-points that span 38 Å or more, a Gaussian smearing of 0.1 eV and no search for lower electronic states. Each crystal's potential comes from a bulk run of its own. The plane waves fade out smoothly around 570 eV in r²SCAN, 330 eV in PBEsol, 570 eV in LAK and 330 eV in PBEsol+SOC. The conductance per area, G, is averaged over the electrons' energies at 300 K, with the atoms at rest, and is summed over 562 inequivalent k-points in r²SCAN, which the program refined. With G₁ and G₂ the perfect crystals' ballistic conductances, the specific resistance is 1/G − (1/G₁ + 1/G₂)/2, a formula that takes the arriving electrons' directions to be randomised. 1 fΩ m² is 10⁻¹⁵ Ω m². Those sizes and methods are of the cell with 3.62 guests per nm². The clean boundary has the same cutoffs, in its own repeat.", "structure_found_by": "The clean boundary is flat, ordered and at 0 K. 1,725 trials on interatomic potentials, ranked by the learned potential PET-MAD, proposed its forms. r²SCAN relaxed the best in a periodic bicrystal, whose boundaries are about 13 Å apart, and this is the lowest that ended soundly, or the simplest that ties with it. It was then set between two perfect crystals at r²SCAN's lattice, which were held at the offset of that bicrystal's grains, and r²SCAN relaxed the 19 Å between them again, in a slab with about 7 Å or more of each. At 1.21 guests per nm², a learned potential proposed the guest's sites, r²SCAN relaxed 6 of them, and the lowest sound one was taken. Each denser cell starts from that site in a smaller repeat, with no new search, so it needn't be the lowest form at its coverage, and whether it would form wasn't calculated. Every cell was relaxed as a bicrystal with guests at one of its two boundaries, whose grains could part and slide, and then between perfect crystals as the clean one was. The guests are an ordered array, and not a random one. The dilute guest had no moment over 0.1 μB, so no cell has spin.", "tests": "On 15 ordered grain boundaries in 11 conductors, 25 Å of each crystal in the slab changed the resistance by at most 0.5%. Relaxing a region about 10 Å thicker around each of those boundaries changed its resistance by at most 2%. As a second code, SIESTA with TBtrans repeated 200 of our smaller ordered boundaries in PBEsol, on the same structures and by the same formula. Of those, 95 had a guest, and 183 were drawn at random. It gave no result on 2 more. Our DFT code's whole resistance differed from SIESTA's by a median 1.3%, and by at most 20%. In seven null tests, in which the guest was the host's own atom in a shaken supercell, the resistance came within 1.5% of the clean boundary's, and our margin for a real change is twice that. Without the refined run, what the guests add in the main method moved by a median 0.2% of the clean boundary's resistance, and by at most 3%, in 51 cells of 19 cases. A null test at copper's coherent twin was then 3.6% off, so without that run the margin is 7% at a boundary that reflects under a tenth.", "lab_check": "We found no usable measurement of what a known amount of an impurity adds to a boundary's resistance. On elemental metals' clean boundaries this method missed its lab check, as in earlier studies, since real polycrystals resisted up to several times as much.", "the_dilute_site": {"about": "In r²SCAN, PBEsol and RPBE, on r²SCAN's structures, scaled to each method's lattice, at a fixed length and at 0 K. A negative energy favours the boundary over the guest's lowest site in the bulk. In 20 tests, twice the area moved such an energy by about 0.04 eV on average (3 to 6% of the mean size), and by 0.2 eV at most. The lab check above isn't of these energies.", "sort": "in place of Ir", "distance_from_the_boundary's_plane_A": 2.92, "segregation_energy_eV": {"r²SCAN": -0.01, "PBEsol": -0.01, "RPBE": -0.01}}, "by_coverage": [{"guests_per_nm2": 1.21, "guests'_spacing_along_their_rows_and_between_those_A": [8.6, 9.6], "doubts": ["Some of these results are doubtful; see the notes after them."], "results": {"r²SCAN": {"specific_resistance_fOhm_m2": 0.822, "conductance_per_fOhm_m2": 0.7569, "perfect_crystal's_ballistic_conductance_per_fOhm_m2": 2.0, "percent_of_channels_reflected": 62.2, "program's_estimate_of_the_k_sum's_error_in_the_conductance_percent": 1.0}, "PBEsol": {"specific_resistance_fOhm_m2": 0.788, "conductance_per_fOhm_m2": 0.7793, "perfect_crystal's_ballistic_conductance_per_fOhm_m2": 2.02, "percent_of_channels_reflected": 61.4, "program's_estimate_of_the_k_sum's_error_in_the_conductance_percent": 1.0}, "LAK": {"specific_resistance_fOhm_m2": 0.888, "conductance_per_fOhm_m2": 0.7165, "perfect_crystal's_ballistic_conductance_per_fOhm_m2": 1.97, "percent_of_channels_reflected": 63.6, "program's_estimate_of_the_k_sum's_error_in_the_conductance_percent": 0.9}, "PBEsol+SOC": {"specific_resistance_fOhm_m2": 0.807, "conductance_per_fOhm_m2": 0.7517, "perfect_crystal's_ballistic_conductance_per_fOhm_m2": 1.91, "percent_of_channels_reflected": 60.7, "program's_estimate_of_the_k_sum's_error_in_the_conductance_percent": 1.0}}, "clean_boundary's_specific_resistance_fOhm_m2": {"r²SCAN": 0.755, "PBEsol": 0.724, "LAK": 0.816, "PBEsol+SOC": 0.743}, "added_resistance_fOhm_m2": {"r²SCAN": 0.067, "PBEsol": 0.065, "LAK": 0.072, "PBEsol+SOC": 0.064}, "added_as_percent_of_the_clean": {"r²SCAN": 9, "PBEsol": 9, "LAK": 9, "PBEsol+SOC": 9}, "agreement": "All 4 methods with a value have it raise the resistance, by 9%.", "in_r²SCAN": {"guest's_neighbours_within_1.25_times_its_shortest_bonds_A": {"Ir": [2.6, 2.61, 2.69, 2.69, 2.69, 2.7, 2.7, 2.71, 2.72, 2.74, 2.74, 2.75]}, "widening_over_the_clean_boundary_A": 0.0, "grains'_slide_from_the_start_A": 0.01, "largest_change_in_a_distance_under_3.5_A_from_the_start_A": 0.01, "guest's_Bader_charge_e": 1.23}, "notes_on_the_results": {"doubts": ["In r²SCAN and PBEsol and LAK and PBEsol+SOC this cell or the clean one lacks the second, refined self-consistent run, so their difference is less sure.", "In the transmission's longer slab r²SCAN leaves a force of 0.10 eV/Å on a relaxed atom."]}}, {"guests_per_nm2": 3.62, "guests'_spacing_along_their_rows_and_between_those_A": [4.7, 5.9], "doubts": ["Some of these results are doubtful; see the notes after them."], "results": {"r²SCAN": {"specific_resistance_fOhm_m2": 0.936, "conductance_per_fOhm_m2": 0.6969, "perfect_crystal's_ballistic_conductance_per_fOhm_m2": 2.0, "percent_of_channels_reflected": 65.2, "program's_estimate_of_the_k_sum's_error_in_the_conductance_percent": 0.9}, "PBEsol": {"specific_resistance_fOhm_m2": 0.9, "conductance_per_fOhm_m2": 0.7163, "perfect_crystal's_ballistic_conductance_per_fOhm_m2": 2.02, "percent_of_channels_reflected": 64.5, "program's_estimate_of_the_k_sum's_error_in_the_conductance_percent": 0.9}, "LAK": {"specific_resistance_fOhm_m2": 1.0, "conductance_per_fOhm_m2": 0.6629, "perfect_crystal's_ballistic_conductance_per_fOhm_m2": 1.97, "percent_of_channels_reflected": 66.4, "program's_estimate_of_the_k_sum's_error_in_the_conductance_percent": 0.9}, "PBEsol+SOC": {"specific_resistance_fOhm_m2": 0.938, "conductance_per_fOhm_m2": 0.6846, "perfect_crystal's_ballistic_conductance_per_fOhm_m2": 1.91, "percent_of_channels_reflected": 64.2, "program's_estimate_of_the_k_sum's_error_in_the_conductance_percent": 0.9}}, "clean_boundary's_specific_resistance_fOhm_m2": {"r²SCAN": 0.755, "PBEsol": 0.724, "LAK": 0.816, "PBEsol+SOC": 0.743}, "added_resistance_fOhm_m2": {"r²SCAN": 0.181, "PBEsol": 0.177, "LAK": 0.186, "PBEsol+SOC": 0.195}, "added_as_percent_of_the_clean": {"r²SCAN": 24, "PBEsol": 24, "LAK": 23, "PBEsol+SOC": 26}, "agreement": "All 4 methods with a value have it raise the resistance, by 23% to 26%.", "in_r²SCAN": {"guest's_neighbours_within_1.25_times_its_shortest_bonds_A": {"Ir": [2.61, 2.61, 2.7, 2.71, 2.71, 2.71, 2.71, 2.72, 2.72, 2.74, 2.75, 2.76]}, "widening_over_the_clean_boundary_A": 0.01, "grains'_slide_from_the_start_A": 0.06, "largest_change_in_a_distance_under_3.5_A_from_the_start_A": 0.05, "guest's_Bader_charge_e": 1.2}, "notes_on_the_results": {"doubts": ["In r²SCAN and PBEsol and LAK and PBEsol+SOC this cell or the clean one lacks the second, refined self-consistent run, so their difference is less sure."]}}], "the_boundary": {"about": "In r²SCAN, for the clean boundary in the periodic bicrystal. A bond joins atoms within 3.28 Å. An atom is disturbed if its neighbours lie, as a root mean square, over a tenth of the shortest bond from their places in either grain.", "lattice_constants_A": [3.845, 3.845, 3.845], "energy_J_m2": 1.521, "excess_volume_A3_per_A2": 0.28, "repeat's_area_A2": 27.7, "the_boundary's_plane_is": "a glide plane", "disturbed_atoms_per_nm2": 36.2, "net_bonds_missing_per_nm2": 28.9, "shortest_distances_A": {"bicrystal": {"Ir–Ir": 2.52}, "bulk": {"Ir–Ir": 2.72}}}, "structure_at_3.62_guests_per_nm2": {"guest's_place_among_the_atoms_between_counted_from_0": 12, "repeat_in_the_plane_A": [[4.4398, 4.1531, 0.0], [-2.2199, 4.1531, 0.0]], "lower_crystal": {"fills_the_heights_below_A": 3.23, "vectors_A": [[-2.2199, 4.1531, 0.0], [-4.4398, -4.1531, 0.0], [0.0, -2.6698, 0.5138]], "atoms_A": [["Ir", -0.55, 5.488, 6.056]]}, "atoms_between_A": [["Ir", 1.678, 2.235, 3.487], ["Ir", -0.558, 3.71, 4.008], ["Ir", -0.547, 1.047, 4.498], ["Ir", 1.673, 6.673, 5.041], ["Ir", 1.665, 3.993, 5.541], ["Ir", -0.55, 5.492, 6.053], ["Ir", -0.561, 2.824, 6.575], ["Ir", 3.894, 4.307, 7.096], ["Ir", 1.681, 5.801, 7.597], ["Ir", 1.675, 3.115, 8.123], ["Ir", -0.546, 4.605, 8.631], ["Ir", -0.544, 1.932, 9.159], ["Mo", 1.69, 7.585, 9.696], ["Ir", 1.665, 4.913, 10.115], ["Ir", 1.686, 2.226, 10.675], ["Ir", -0.532, 3.781, 11.189], ["Ir", 3.686, 4.957, 11.798], ["Ir", 1.715, 6.625, 12.121], ["Ir", 0.564, 2.485, 13.15], ["Ir", 0.364, 4.993, 13.506], ["Ir", 2.741, 3.747, 14.04], ["Ir", 2.765, 6.354, 14.606], ["Ir", 0.493, 0.714, 15.11], ["Ir", 0.514, 3.4, 15.597], ["Ir", 0.519, 6.064, 16.109], ["Ir", 2.717, 4.568, 16.625], ["Ir", 2.728, 7.247, 17.148], ["Ir", 0.502, 1.612, 17.663], ["Ir", 0.501, 4.283, 18.179], ["Ir", 2.729, 2.8, 18.674], ["Ir", 2.719, 5.467, 19.204], ["Ir", -1.72, 3.983, 19.713], ["Ir", 0.504, 2.498, 20.215], ["Ir", 0.503, 5.173, 20.746], ["Ir", 2.717, 3.687, 21.247], ["Ir", 2.726, 6.363, 21.77]], "upper_crystal": {"fills_the_heights_above_A": 22.023, "vectors_A": [[2.2199, -4.1531, 0.0], [4.4398, 4.1531, 0.0], [0.0, 2.6698, 0.5138]], "atoms_A": [["Ir", 2.725, 2.796, 18.684]]}}, "notes_on_the_results": {"doubts": ["In r²SCAN the guest hardly binds to this boundary, if at all, so it wouldn't gather there. Its site lies 2.9 Å from the plane, inside a grain."]}, "run_times": ["r²SCAN relaxation between two leads, in our DFT code (64 atoms): 19 s on one H200.", "r²SCAN relaxation of a bicrystal and its third vector, in our DFT code, 2 runs (144 atoms): 160 to 438 s each on 32 vCPUs (AMD EPYC 9755).", "r²SCAN relaxation between two leads, in our DFT code, 2 runs (64 to 192 atoms): 125 to 1,236 s each on 32 vCPUs (AMD EPYC, AMD EPYC 9755).", "r²SCAN transmission in our DFT code, in which at least one calculation stopped for want of memory: 761 s on 32 vCPUs (AMD EPYC).", "r²SCAN transmission in our DFT code (282 atoms): 541 s on one H100.", "PBEsol transmission in our DFT code, 2 runs (94 to 282 atoms): 1,118 to 4,821 s each on 32 vCPUs (AMD EPYC, AMD EPYC 9755).", "LAK transmission in our DFT code, in which at least one calculation stopped for want of memory: 752 s on 32 vCPUs (AMD EPYC 9755).", "LAK transmission in our DFT code (282 atoms): 531 s on one H100.", "PBEsol+SOC transmission in our DFT code, 3 runs (94 to 282 atoms): 226 to 3,077 s each on one H100.", "r²SCAN transmission in our DFT code, 2 runs (94 atoms): 1,232 to 1,528 s each on 32 vCPUs (AMD EPYC 9755, Intel Xeon).", "LAK transmission in our DFT code, 2 runs (94 atoms): 661 to 983 s each on 32 vCPUs (AMD EPYC, Intel Xeon).", "r²SCAN relaxation of a bicrystal and its third vector, in our DFT code, 2 runs (48 atoms): 71 to 158 s each on 16 vCPUs (AMD EPYC 9755, Intel Xeon 6975P-C).", "PBEsol transmission in our DFT code (94 atoms): 68 s on one H100."]}